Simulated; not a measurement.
{"formula": "RuSi", "space_group": "P2_13", "property": "point defect", "of": {"defect": "In on Si's site"}, "method": {"name": "DD-RSH-CAM supercell at one k-point, with the atoms relaxed from where r²SCAN left them after a search in PBEsol, and corrected for its size, with r²SCAN's changes of energy in a larger supercell of 160 atoms", "program": "VASP 6.6.1, with our DFT code for the band gap and the permittivities, and pydefect 0.10.1 for the correction", "known_error": "Four deep acceptors' levels were 0.4 to 1.2 eV deeper than measured; those tests had no larger supercell and no relaxation in the hybrid."}, "notes": ["Those differ slightly, which adds to the error of any difference between the runs, and can by itself fail a check.", "This method can miss carriers that trap themselves on low-spin Co in its oxides, so it may miss one on Ru here, and a shallow level may in truth be deep.", "Only the nearest neighbours are listed, so longer bonds may be left out.", "A shallow level's depth isn't the hybrid's own, since the model takes its mass and permittivity from the study in r²SCAN.", "The remaining notes are on the crystal's structure and ground state.", "In an intermetallic compound, boride, carbide or silicide of a transition metal, the gap in r²SCAN can be too wide as well as too narrow."], "caution": "Some of these results are doubtful; see the notes after them.", "structure": {"cell": {"a": 4.705}, "sites": [["Ru", "4a", 0.1207, 0.1207, 0.1207], ["Si", "4a", 0.4125, 0.4125, 0.4125]], "relaxed_in": "r²SCAN", "starting_structure": "a calculated one from the Materials Project"}, "values": {"host_band_gap_eV": 0.5, "stable_charges": [0, -1], "transition_levels": [{"charges": "0/-1", "above_valence_band_eV": 0.01, "below_conduction_band_eV": 0.49, "kind": "shallow acceptor"}]}, "ground_state": {"method": "r²SCAN", "program": "our DFT code", "energy_above_hull_meV_per_atom": 0, "magnetic_order": "none"}, "notes_on_the_results": {"notes": ["Charges from +1 to −1 were calculated, in a supercell of 72 atoms whose images lie 10.5 Å apart. There, at one mean-value k-point, away from Γ, VASP relaxed seven defect structures with PBEsol, and then, with r²SCAN, the best at each charge that the defect held. A relaxation stops, often at its first step in the second functional, once it is predicted to gain under 4 meV more in the first or 8 meV in the second, and that gain is counted. One that runs out of steps may have up to 50 meV left. The size correction (after Kumagai and Oba) uses a static permittivity of 46, from our DFT code's perturbation theory with r²SCAN. That functional gives this crystal a direct gap of only 0.40 eV, so the permittivity is a rough one, from a coarse k-mesh that avoids the points of high symmetry.", "VASP then relaxed the perfect cell and two of the defect's structures in DD-RSH-CAM, on the same lattice. The perfect cell's atoms moved by up to 0.01 Å, which gained 0.03 eV, and the defect's structures were given the same moves beforehand. The valence-band top is the perfect cell's highest level, moved by r²SCAN's step from its k-point to the true top. The gap of 0.50 eV is DD-RSH-CAM's by our DFT code on r²SCAN's structure, plus the 0.01 eV by which relaxing widened it at the cell's k-point. DD-RSH-CAM's share of exact exchange falls from 100% at short range to 3% at long range, which is the inverse of the crystal's electronic permittivity, and is half way between at 0.3 Å. Where a band edge is made of d levels whose shell isn't full, DD-RSH-CAM's gap can be far too wide: by 1 to 3 eV in the monoxides from MnO to NiO (Liu et al., 2020, J. Phys.: Condens. Matter 32, 015502). In our tests it is 0.7 eV too wide in TiO₂, whose shell is empty, and in LiCoO₂, whose cobalt has no moment, it is 6.5 eV where HSE06 gives 4.2.", "With r²SCAN, VASP also relaxed the states that are stable or nearly so in a larger supercell, of 160 atoms whose images lie 14.1 Å apart, and corrected them likewise. That changed their energies by −0.01 eV at −1. DD-RSH-CAM wasn't run in that cell, and its energies at those charges are given the same changes.", "As the Fermi level rises through the gap, the defect's charge goes from 0 to −1. (0/−1) is shallow: no deeper state of its hole was found, and a hydrogen-like model with a calculated band mass of 1.5 free-electron masses binds it by roughly 0.01 eV. No positive state was found to be stable in the gap.", "Counting from the valence-band top, the study from r²SCAN's energies, in HSE06's gap of 0.7 eV, has (0/−1) shallow, about 0.01 eV from the valence-band top by a hydrogen-like model.", "At a charge of −1, it has 7 Ru at 2.54 to 2.73 Å and 6 Si at 2.91 to 2.95 Å, where Si had 7 Ru at 2.37 to 2.71 Å and 6 Si at 2.93 Å.", "In DD-RSH-CAM some of the charge is in a band at a charge of 0, so that state is left out.", "The defect's own relaxation in DD-RSH-CAM gained 0.01 eV at −1.", "These further numbers aren't settled. A state at a charge of 0 isn't counted, since some of the charge is in a band. If it is counted, then by DD-RSH-CAM's own states, at 0 and −1, (0/−1) lies 0.05 eV above the valence-band top. The energy of so spread a hole depends on the cell. At its one k-point, the perfect crystal's highest filled level lies 0.08 eV below the valence-band top, and the hole gains up to 0.06 eV by exchange with itself."]}, "run_times": {"this_property": ["Our DFT code, r²SCAN DFPT permittivity and Born charges with their ground state (8 atoms, 432 k-points, 1,024-point k-mesh for the density and further k-points of its own for the field's response): 25 s on 16 vCPUs (AMD EPYC).", "Our DFT code, RPA@r²SCAN dielectric matrix at one q-point with its ground state (8 atoms, 4 k-points, 935 empty bands, 150 eV screening cutoff): 7 s on 16 vCPUs (AMD EPYC).", "Our DFT code, DD-RSH-CAM single point (8 atoms, 128 k-points): 14 s on 16 vCPUs (AMD EPYC).", "Our DFT code, DD-RSH-CAM's screened stand-in single point with band energies, 3 runs (8 atoms, 128 k-points): from 36 s (bands at 3 k-points) to 92 s (bands at 10 k-points) on 16 vCPUs (AMD EPYC), summing to 3.5 min.", "Our DFT code, r²SCAN single point (8 atoms, 5×5×5 k-mesh): 2 s on 4 vCPUs (AMD EPYC).", "Our DFT code, HSE06 single point with band energies, 3 runs (8 atoms, 128 k-points): from 31 s (bands at 3 k-points) to 77 s (bands at 10 k-points) on 16 vCPUs (AMD EPYC), summing to 3.0 min.", "Our DFT code, r²SCAN single point with band energies (8 atoms, 250 k-points, bands at 4 k-points): 3 s on 4 vCPUs (AMD EPYC).", "Our DFT code, r²SCAN DFPT permittivity and Born charges with their ground state (8 atoms, 5×5×5 k-mesh): 69 s on 4 vCPUs (AMD EPYC).", "Our DFT code, r²SCAN DFPT Γ-point phonons with their ground state (8 atoms, 5×5×5 k-mesh): 4.8 min on 4 vCPUs (AMD EPYC).", "pydefect, finite-size charge corrections, 8 runs: 2 s each on 4 vCPUs (AMD EPYC), summing to 16 s.", "Its runs, timed or not, include those on the perfect crystal, and the semilocal search for the defect's structures."]}}